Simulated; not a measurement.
{"formula": "AgNO3", "space_group": "R3c", "property": "Seebeck coefficient against doping and temperature", "of": {"carriers": "electrons"}, "method": {"name": "Boltzmann equation at a constant relaxation time, on r²SCAN's bands with spin–orbit coupling", "program": "The DFT code and BoltzTraP2 26.3.1"}, "notes": ["BoltzTraP2 interpolated the bands from 113 k-points that symmetry leaves distinct, and misses further points near the edges by about 1 meV.", "Each mass is that of one parabolic band with as many electrons and the same conductivity or Seebeck coefficient.", "The values without an axis are for grains of all orientations side by side.", "While one sign of carrier conducts, the coefficient depends on how the relaxation time changes with energy, and not on its length. The second set of values has scattering in proportion to the density of states, which in doped crystals missed measurements by more, nearly always falling short, and sometimes had the wrong sign.", "The highest power factor is sought among the dopings of 10¹⁷ to 10²¹ per cm³ that give the coefficient the carriers' own sign, and leave the Fermi level within 0.5 eV of the gap.", "Doping only moves the Fermi level in the static crystal's bands, which is crude at 10²¹ per cm³. Phonon drag and polarons are left out, and whether the crystal can be so doped or so heated isn't calculated.", "The remaining notes are on the crystal's structure and ground state.", "r²SCAN puts Cu's and Ag's filled d levels too high, so such a compound's gap is typically 0.8 to 1.5 eV too narrow, and can close."], "caution": "Some of these results are doubtful; see the notes after them.", "values": {"net_doping_per_cm3": [1e+18, 1e+19, 1e+20, 1e+21], "seebeck_coefficient_microvolt_per_K": {"300 K": [-582, -384, -195, -58], "600 K": [-671, -473, -278, -107], "900 K": [-722, -523, -327, -144]}, "seebeck_coefficient_with_scattering_by_density_of_states_microvolt_per_K": {"300 K": [-532, -336, -154, -39], "600 K": [-624, -426, -234, -75], "900 K": [-675, -477, -282, -106]}, "seebeck_coefficient_by_axis_microvolt_per_K": {"a": {"300 K": [-582, -384, -195, -58], "600 K": [-670, -472, -277, -106], "900 K": [-721, -522, -326, -143]}, "c": {"300 K": [-582, -385, -196, -56], "600 K": [-673, -475, -280, -115], "900 K": [-732, -534, -338, -163]}}, "conductivity_over_relaxation_time_1e18_per_ohm_m_s": {"300 K": [0.019, 0.19, 1.9, 18], "600 K": [0.018, 0.18, 1.8, 17], "900 K": [0.018, 0.18, 1.7, 17]}, "conductivity_over_relaxation_time_by_axis_1e18_per_ohm_m_s": {"a": {"300 K": [0.026, 0.26, 2.6, 25], "600 K": [0.025, 0.25, 2.5, 24], "900 K": [0.024, 0.24, 2.4, 23]}, "c": {"300 K": [0.004, 0.04, 0.4, 3.7], "600 K": [0.0039, 0.039, 0.39, 3.8], "900 K": [0.0039, 0.039, 0.39, 3.9]}}, "fermi_level_above_the_conduction_band_bottom_eV": {"300 K": [-0.11, -0.05, 0.02, 0.18], "600 K": [-0.27, -0.15, -0.03, 0.16], "900 K": [-0.46, -0.28, -0.1, 0.14]}, "conductivity_mass_in_electron_masses": {"300 K": [1.5, 1.5, 1.5, 1.6], "600 K": [1.6, 1.6, 1.6, 1.6], "900 K": [1.6, 1.6, 1.6, 1.7]}, "seebeck_mass_in_electron_masses": {"300 K": [2.0, 2.0, 2.0, 2.0], "600 K": [2.0, 2.0, 2.0, 1.9], "900 K": [2.0, 2.0, 1.9, 1.9]}, "highest_power_factor_over_relaxation_time_1e10_W_per_m_K2_s": {"300 K": 7.8, "600 K": 21, "900 K": 35}, "doping_at_that_power_factor_per_cm3": {"300 K": 2e+20, "600 K": 6e+20, "900 K": 1e+21}, "seebeck_coefficient_at_that_power_factor_microvolt_per_K": {"300 K": -135, "600 K": -141, "900 K": -147}, "gap_of_these_bands_eV": 2.16}, "structure": {"cell": {"a": 5.155, "c": 16.388}, "sites": [["Ag", "6a", 0, 0, 0], ["N", "6a", 0, 0, 0.2246], ["O", "18b", 0.1263, 0.3981, 0.3907]], "relaxed_in": "r²SCAN", "starting_structure": "a calculated one from the Materials Project"}, "ground_state": {"method": "r²SCAN", "program": "dft", "energy_above_hull_meV_per_atom": 0, "magnetic_order": "none"}, "notes_on_the_results": {"notes": ["The bands have a gap of 2.16 eV, against a gap of 2.22 eV without spin–orbit coupling.", "Within 0.3 eV of their bottom, the conduction bands have minima at Γ (one valley) and at the zone-boundary point k = (0, 0, 1.5) (one valley, with one spin, 0.17 eV higher). Here k is in the reciprocal axes of the conventional cell. Valleys with a barrier of under 15 meV between them count as one. Where the coupling parts the spins, a valley that is named for a point may lie beside it."], "on_the_method": {"known_error": "In our only tests with gaps over 1 eV in r²SCAN, on three oxides and TiCoSb, whose gaps reach 2.2 eV, it fell short of all 14 measured coefficients, typically by a third."}}, "run_times": {"this_property": ["r²SCAN+SOC single point with band energies, 2 runs (10 atoms, 108 k-points): 11 s (bands at 40 k-points) and 28 s (bands at 113 k-points) on 16 vCPUs (AMD EPYC).", "BoltzTraP2, band interpolation and Boltzmann transport (10 atoms, 16 bands, 113 irreducible k-points): 9 s on 4 vCPUs (Intel Xeon).", "BoltzTraP2, band interpolation and search for valleys (10 atoms, 16 bands, 113 irreducible k-points): 3 s on 4 vCPUs (Intel Xeon).", "Together these used 11 vCPU-minutes."]}}